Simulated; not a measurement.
{"formula": "Ca12Al14O33", "space_group": "I-4", "property": "the optical frequencies, with the atoms that move in each", "method": {"name": "lattice dynamics at Γ, starting from the crystal as relaxed in r²SCAN+D3", "program": "our DFT code", "run_in": "r²SCAN+D3", "as_run": ["Our DFT code calculated the vibrations at Γ by perturbation theory in r²SCAN+D3, for the relaxed crystal."], "in_general": "The harmonic frequencies at the zone centre of the primitive cell are calculated in the ground state's own method and magnetic order, for a metal or an insulator. They leave out the longitudinal shift, anharmonicity and the rest of the zone, so they can't show that a crystal is stable. Against 15 or more crystals' measurements, r²SCAN's and HSE06's highest frequency was typically 2 or 3% off, more if soft. Our DFT code gives the force constants, or VASP the forces on displaced atoms, from which our own scripts take them. The scripts impose the crystal's symmetry and the acoustic sum rule, and find the modes.", "caveats": ["The real crystal has an extra oxide ion in a sixth of its cages, at random. This is an ordered model of it."]}, "notes": ["Our DFT code calculated the vibrations at Γ by perturbation theory in r²SCAN+D3, for the relaxed crystal."], "values": {"lowest_optical_vibration_at_Γ_in_cm⁻¹": 29, "highest_vibration_at_Γ_without_the_longitudinal_shift_in_cm⁻¹": 942}, "structure": {"cell": {"a": 11.964, "c": 11.867}, "sites": [["Ca", "4e", 0, 0, 0.3208], ["Ca", "4f", 0, 0.5, 0.5148], ["Ca", "8g", 0.111, 0.2469, 0.1224], ["Ca", "8g", 0.1354, 0.7546, 0.6232], ["Al", "2a", 0, 0, 0], ["Al", "2c", 0, 0.5, 0.25], ["Al", "8g", 0.0163, 0.769, 0.8566], ["Al", "8g", 0.0182, 0.7304, 0.3923], ["Al", "8g", 0.126, 0.2504, 0.6257], ["O", "2b", 0, 0, 0.5], ["O", "8g", 0.0356, 0.1914, 0.7233], ["O", "8g", 0.0375, 0.3082, 0.5248], ["O", "8g", 0.0585, 0.5971, 0.341], ["O", "8g", 0.0596, 0.893, 0.921], ["O", "8g", 0.0678, 0.3184, 0.9364], ["O", "8g", 0.069, 0.1936, 0.3064], ["O", "8g", 0.1471, 0.7111, 0.8154], ["O", "8g", 0.1536, 0.7795, 0.4277]], "relaxed_in": "r²SCAN+D3", "starting_structure": "a calculated one from the Alexandria database"}, "notes_on_the_results": {"notes": ["Optical vibrations at Γ in cm⁻¹, each with the element that has the largest share of its kinetic energy: 29 (×2, 74% O), 70 (71% Ca), 71 (×2, 79% O), 99 (47% O), 121 (×2, 54% O), 136 (×2, 49% Ca), 137 (54% O), 141 (46% Ca), 147 (68% Ca), 153 (×2, 47% O), 156 (53% Ca), 157 (45% Ca), 160 (×2, 66% Ca), 160 (49% O), 163 (56% Ca), 170 (69% Ca), 172 (×2, 73% Ca), 177 (45% O), 179 (×2, 48% Ca), 182 (49% Ca), 183 (59% Ca), 186 (60% Ca), 188 (×2, 43% Ca), 189 (70% Ca), 191 (50% Ca), 196 (×2, 59% Ca), 209 (×2, 68% Ca), 210 (53% O), 210 (55% O), 217 (×2, 46% O), 222 (49% Ca), 226 (×2, 50% O), 237 (47% O), 240 (×2, 48% O), 240 (49% O), 243 (70% O), 248 (66% Ca), 252 (69% O), 255 (49% O), 257 (×2, 51% Ca), 266 (×2, 57% O), 266 (66% Ca), 268 (47% O), 270 (×2, 57% Ca), 274 (63% O), 274 (56% O), 277 (63% O), 278 (×2, 58% O), 284 (67% O), 286 (×2, 57% O), 290 (44% Ca), 298 (59% O), 299 (×2, 57% O), 301 (68% O), 309 (72% O), 312 (×2, 63% O), 315 (75% O), 319 (78% O), 323 (×2, 68% O), 329 (81% O), 340 (88% O), 344 (×2, 54% O), 348 (69% O), 352 (48% O), 355 (×2, 46% O), 357 (47% O), 363 (×2, 52% O), 366 (64% O), 380 (68% O), 386 (×2, 75% O), 392 (76% O), 392 (80% O), 402 (×2, 62% O), 407 (80% O), 413 (64% O), 415 (75% O), 417 (×2, 74% O), 420 (74% O), 423 (×2, 76% O), 428 (76% O), 439 (75% O), 445 (×2, 78% O), 446 (76% O), 447 (81% O), 452 (61% O), 460 (×2, 59% O), 512 (×2, 58% O), 520 (64% O), 524 (69% O), 525 (63% O), 548 (62% O), 565 (70% O), 579 (×2, 62% O), 580 (62% O), 584 (54% Al), 594 (×2, 51% Al), 601 (65% O), 613 (×2, 65% Al), 614 (58% Al), 626 (58% Al), 626 (×2, 67% Al), 637 (66% Al), 640 (71% Al), 650 (56% Al), 658 (×2, 63% Al), 779 (71% O), 789 (×2, 58% O), 791 (59% O), 822 (61% O), 824 (×2, 65% O), 830 (75% O), 835 (×2, 72% O), 836 (74% O), 848 (×2, 74% O), 854 (73% O), 863 (56% O), 863 (72% O), 865 (×2, 73% O), 865 (71% O), 887 (79% O), 894 (83% O), 896 (×2, 77% O), 896 (85% O), 902 (85% O), 909 (×2, 81% O), 925 (81% O), 928 (76% O), 938 (×2, 75% O), 942 (74% O). In a polar crystal these are the transverse frequencies.", "Each element's frequency in cm⁻¹, if one of its atoms moved in every primitive cell, all in step, with the other atoms held, as a root mean square over sites and directions: Ca 239, Al 553 and O 529. The root mean square of all the frequencies at Γ, with the three acoustic ones as zero, is 491 cm⁻¹."]}, "run_times": {"this_calculation": ["Our DFT code, r²SCAN+D3 DFPT Γ-point phonons with their ground state (59 atoms, 3×3×3 k-mesh): 7.1 min on 16 vCPUs (Intel Xeon)."]}}